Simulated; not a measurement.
{"formula": "Ga2Te3", "space_group": "I4_1md", "property": "lattice thermal conductivity", "of": {"temperature_K": 300}, "method": {"name": "the phonons' Boltzmann equation with three-phonon, four-phonon and isotope scattering, and wave-like tunnelling between branches, on forces from r²SCAN+rVV10", "program": "The DFT code, phono3py 4.13 and FourPhonon 1.3, with our own scripts for the force constants", "known_error": "In our test of r²SCAN near 300 K on 44 crystals that are bonded in three dimensions, it lay typically 13% above single crystals' measured values and 50% above polycrystals', and one in ten was off by a factor of 2."}, "notes": ["The conductivity is a mean over directions, for the perfect lattice as it is at 0 K, whether or not that survives to this temperature.", "The force constants were fitted to the forces in 128 randomly displaced supercells, with Born charges found by perturbation theory with r²SCAN.", "The strongest bonds set the cubic forces' share, which says little of a loosely held atom.", "The carriers' medians are weighted by the heat that each mode carries, and that of the free path needn't be the product of the other two. These medians follow whichever modes still carry the heat, so more scattering can raise them.", "Branches are counted from the lowest at each wavevector.", "The phonons' mesh has 810 wavevectors, and a listed mode's share of the heat is that of all its equivalent wavevectors together. The modes nearest Γ also stand for the longer waves that the mesh misses, so their shares, and those of the lowest frequencies, depend on the mesh. The four-phonon rates are sampled at random, so the lifetime and share of a mode that is scattered mostly that way can be far off.", "Tunnelling between branches is in the conductivity, and is left out of the shares of the heat and of the medians.", "An element's sites are numbered in the order in which the structure lists them.", "Wavevectors q are in the reciprocal axes of the conventional cell.", "The values leave out spin–orbit coupling.", "The remaining notes are on the crystal's structure and ground state.", "The gap in r²SCAN+rVV10 is typically 20 to 30% too narrow, by our tests.", "With spin–orbit coupling a gap in r²SCAN+rVV10 is usually too narrow, so it needn't be nearer the real one than the gap without."], "structure": {"cell": {"a": 7.691, "c": 11.708}, "sites": [["Ga", "8b", 0, 0.2319, 0], ["Te", "4a", 0, 0, 0.6173], ["Te", "8b", 0, 0.2449, 0.2236]], "relaxed_in": "r²SCAN+rVV10", "starting_structure": "a calculated one from the Alexandria database"}, "values": {"conductivity_W_per_m_K": 1.3, "conductivity_by_axis_W_per_m_K": {"a": 1.4, "b": 1.4, "c": 1.1}, "isotopically_pure_conductivity_W_per_m_K": 1.3, "conductivity_in_100_nm_grains_W_per_m_K": 0.88, "conductivity_by_axis_within_one_100_nm_grain_W_per_m_K": {"a": 0.98, "b": 0.98, "c": 0.68}, "frequency_below_which_heat_is_carried_in_100_nm_grains_cm-1": {"50%": 40, "90%": 107}, "percent_of_heat_by_the_lowest_three_branches_in_100_nm_grains": 47, "lattice_thermal_diffusivity_mm2_per_s": 1.2, "isochoric_heat_capacity_MJ_per_m3_K": 1.15, "heat_carriers": {"median_free_path_nm": 36, "median_speed_km_per_s": 1.4, "median_lifetime_ps": 22, "percent_of_heat_capacity_that_carries_half_the_heat": 0.74}, "frequency_below_which_heat_is_carried_cm-1": {"50%": 20, "90%": 100}, "percent_of_heat_by_frequency_cm-1": {"0 to 20": 50, "20 to 40": 16, "40 to 60": 8, "60 to 80": 10, "80 to 100": 6, "100 to 120": 7, "over 120": 3}, "percent_of_heat_by_branch": {"1": 16, "2": 34, "3": 14, "4": 1, "5": 2, "6": 2, "7 to 30": 30}, "modes_that_carry_the_most_heat": [{"branch": 2, "at": "q = (1/9, 0, 0)", "equivalent_wavevectors": 4, "frequency_cm-1": 9, "speed_km_per_s": 1.7, "lifetime_ps": 380, "percent_of_heat": 9.2}, {"branch": 2, "at": "q = (1/9, 0, 1/5)", "equivalent_wavevectors": 8, "frequency_cm-1": 13, "speed_km_per_s": 1.7, "lifetime_ps": 95, "percent_of_heat": 4.5}, {"branch": 3, "at": "q = (0, 0, 1/5)", "equivalent_wavevectors": 2, "frequency_cm-1": 15, "speed_km_per_s": 2.4, "lifetime_ps": 120, "percent_of_heat": 3.5}, {"branch": 3, "at": "q = (1/9, 0, 1/5)", "equivalent_wavevectors": 8, "frequency_cm-1": 20, "speed_km_per_s": 2.3, "lifetime_ps": 37, "percent_of_heat": 3.1}, {"branch": 3, "at": "q = (1/9, 0, 0)", "equivalent_wavevectors": 4, "frequency_cm-1": 16, "speed_km_per_s": 3.1, "lifetime_ps": 41, "percent_of_heat": 3.0}, {"branch": 2, "at": "q = (1/9, 1/9, 0)", "equivalent_wavevectors": 4, "frequency_cm-1": 14, "speed_km_per_s": 1.9, "lifetime_ps": 95, "percent_of_heat": 2.3}, {"branch": 2, "at": "q = (1/9, 1/9, 1/5)", "equivalent_wavevectors": 8, "frequency_cm-1": 16, "speed_km_per_s": 1.7, "lifetime_ps": 57, "percent_of_heat": 2.1}, {"branch": 1, "at": "q = (2/9, 1/9, 1/5)", "equivalent_wavevectors": 16, "frequency_cm-1": 16, "speed_km_per_s": 2.0, "lifetime_ps": 21, "percent_of_heat": 1.9}], "heat_capacity_weighted_anharmonic_linewidth_percent_of_frequency": 2.2, "cubic_forces_at_classical_thermal_displacements_percent_of_harmonic": 20, "four_phonon_percent_of_heat_carrying_phonons_scattering": 21, "tunnelling_percent_of_conductivity": 6}, "measured": ["Measured on Ga2Te3 (defect zinc-blende, F-43m): thermal conductivity 0.5 W/(m K) (polycrystal, approximate, sintered pellet with in-plane vacancies, nearly temperature independent).", "Measured on Ga2Te3 (α, F-43m): thermal conductivity 0.47 W/(m K) (300 K).", "Measured on Ga2Te3 (defect zinc blende, F-43m): thermal conductivity 0.469 W/(m K) (lattice part).", "Measured on Ga2Te3 (sphalerite, F-43m): thermal conductivity 0.469 W/(m K) (300 K, lattice part).", "Measured on Ga2Te3 (sphalerite, F-43m): thermal conductivity 1.4 W/(m K) (approximate)."], "ground_state": {"method": "r²SCAN+rVV10", "program": "dft", "energy_above_hull_meV_per_atom": 32, "magnetic_order": "none"}, "notes_on_the_results": {"notes": ["The conductivity would be 33% higher without four-phonon scattering, and 1% lower in the relaxation-time approximation.", "Our own correction for the longest sound waves, which phono3py's mesh samples poorly, gives 13% of the conductivity.", "The grains' walls are taken to scatter every phonon. The conductivity in grains includes 0.08 W/(m K) of tunnelling, which was calculated again with the walls' scattering added to the modes' widths. The values by axis within one grain include tunnelling.", "Tunnelling isn't calculated again for the mean values without four-phonon scattering and with one isotope of each element, but is held at 0.08 W/(m K).", "By the fitted force constants, the lowest optical mode at Γ is 35 cm⁻¹, moving the atoms mostly perpendicular to c, with 94% of its kinetic energy on Te (83% on Te1 and 12% on Te2); and the lowest mode of the waves that double the cell, at q = (1/2, 0, 1/2), is 15 cm⁻¹, moving the atoms mostly perpendicular to c, with 79% of its kinetic energy on Te (44% on Te2 and 35% on Te1) and 21% on Ga. Under 40 cm⁻¹ the fit can be off by tens of cm⁻¹, and can hide a weak instability. A mode can be low because its atoms are heavy, so these shares needn't show which atom is held most loosely.", "A separate calculation of its harmonic spectrum, by frozen waves, found no imaginary mode at its own wavevectors.", "The remaining notes are on the crystal's structure and ground state.", "The crystal lies 32 meV per atom above another structure of this formula, one from the Materials Project in space group Cc."]}, "run_times": {"this_property": ["Drawing of randomly displaced supercells: 1 s on 4 vCPUs (AMD EPYC).", "r²SCAN+rVV10 single point, 122 runs: from 7 s (30 atoms, 6 k-points) to 34 s (50 atoms, 12 k-points) on 16 vCPUs (AMD EPYC), summing to 29 min.", "r²SCAN+rVV10 single point, 10 runs (30 atoms, 4 k-points): 15 to 22 s each on 4 vCPUs (AMD EPYC), summing to 3.0 min.", "r²SCAN DFPT permittivity and Born charges with their ground state (10 atoms, 75 k-points, 6×6×6 k-mesh for the density and further k-points of its own for the field's response): 45 s on 16 vCPUs (AMD EPYC).", "phono3py and FourPhonon, phonon Boltzmann transport with three-phonon scattering and randomly sampled four-phonon processes, after a fit of force constants to given forces (10 atoms, 810 three-phonon q-points): 2.2 min on 16 vCPUs (AMD EPYC).", "Together these used 8.8 vCPU-hours."]}}